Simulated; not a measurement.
{"formula": "MgZn2N2", "space_group": "P-3m1", "property": "point defect", "of": {"defect": "Zn on N's site"}, "method": {"name": "DD-RSH-CAM supercell at one k-point, with the atoms held where r²SCAN left them after a search in PBEsol, and corrected for its size", "program": "VASP 6.6.1, with our DFT code for the band gap and the permittivities, and pydefect 0.10.1 for the correction"}, "notes": ["Charges from +3 to −3 were calculated, in a supercell of 90 atoms whose images lie 9.9 Å apart. There, at one mean-value k-point, away from Γ, VASP relaxed 24 defect structures with PBEsol, and then, with r²SCAN, the best at each charge that the defect held. A relaxation stops, often at its first step in the second functional, once it is predicted to gain under 4 meV more in the first or 8 meV in the second, and that gain is counted. One that runs out of steps may have up to 50 meV left. The size correction (after Kumagai and Oba) uses a static permittivity of 18 to 59 by axis.", "VASP then ran DD-RSH-CAM on four of the defect's structures and on the perfect cell, with the atoms held. Those are the states that were stable in r²SCAN or might become so, and the hybrid hasn't tested any other charge. The valence-band top is the perfect cell's highest level, moved by r²SCAN's step from its k-point to the true top, and the gap of 1.6 eV is DD-RSH-CAM's by our DFT code. DD-RSH-CAM's share of exact exchange falls from 100% at short range to 14% at long range, which is the inverse of the crystal's electronic permittivity, and is half way between at 0.3 Å."], "caution": "Some of these results are doubtful; see the notes after them.", "values": {"host_band_gap_eV": 1.62, "stable_charges": [3, 2, 1, 0], "further_charges_may_be_stable": true, "transition_levels": [{"charges": "+3/+2", "above_valence_band_eV": 1.39, "below_conduction_band_eV": 0.23}, {"charges": "+2/+1", "above_valence_band_eV": 1.61, "below_conduction_band_eV": 0.01}, {"charges": "+1/0", "above_valence_band_eV": null, "below_conduction_band_eV": null}]}, "structure": {"cell": {"a": 3.309, "c": 5.73}, "sites": [["Mg", "1a", 0, 0, 0], ["Zn", "2d", "1/3", "2/3", 0.3476], ["N", "2d", "1/3", "2/3", 0.7665]], "relaxed_in": "r²SCAN", "starting_structure": "a calculated one from the Alexandria database"}, "ground_state": {"method": "r²SCAN", "program": "our DFT code", "energy_above_hull_meV_per_atom": 30, "magnetic_order": "none"}, "notes_on_the_results": {"notes": ["As the Fermi level rises through the gap, the defect's charge goes from +3 to +2, then +1, then 0. (+3/+2) lies 1.39 eV above the valence-band top and 0.23 eV below the conduction-band bottom. (+2/+1) lies 1.61 eV above the valence-band top and 0.01 eV below the conduction-band bottom. (+1/0) isn't settled: at a charge of 0, not every starting structure settled in the search for a distortion that traps its electron. It isn't known whether the defect can turn negative.", "Counting from the valence-band top, the study from r²SCAN's energies, in HSE06's gap of 1.5 eV, has (+3/+2) at 1.09 eV; (+2/+1) at 1.27 eV; (+1/0) not settled. That puts (+3/+2) 0.36 eV and (+2/+1) 0.18 eV below HSE06's conduction-band bottom.", "At a charge of +1, it has 5 Zn at 2.37 to 2.49 Å and 3 Mg at 2.55 to 2.64 Å, where N had 4 Zn at 2.02 to 2.40 Å and 3 Mg at 2.33 Å, and one Zn atom has moved 0.7 Å towards the defect's site. At a charge of +2, with one unpaired electron and 32% of the atoms' spin on two Zn, it has 5 Zn at 2.39 to 2.75 Å and 3 Mg at 2.59 to 2.64 Å, where N had 4 Zn at 2.02 to 2.40 Å and 3 Mg at 2.33 Å. At a charge of +3, it has 4 Zn at 2.41 to 2.55 Å and 3 Mg at 2.64 Å, where N had 4 Zn at 2.02 to 2.40 Å and 3 Mg at 2.33 Å.", "These further numbers aren't settled. By DD-RSH-CAM's own states, at +3, +2, +1 and 0, (+1/0) lies 0.25 eV inside the conduction band.", "No charge more positive than +3 was calculated, though it may reach one, so a level may be missing. Only the nearest neighbours are listed, so longer bonds may be left out.", "In r²SCAN another spin lay about as low at a charge of +1. The hybrid wasn't run with that spin, so such a charge may be more stable than it seems here.", "The charge +2 is stable by only 0.11 eV, which is within this method's error, so it may not be stable at all.", "The remaining notes are on the crystal's structure and ground state.", "At its size, the gap in r²SCAN is typically 20 to 40% too narrow, by our tests, and can be under half the real one."], "on_the_method": {"known_error": "This sort of defect wasn't checked systematically, but donors' levels deeper than 0.1 eV were 0.4 eV from measured ones on average, and anion vacancies' 0.2 eV."}}, "run_times": {"this_property": ["Our DFT code, r²SCAN DFPT permittivity and Born charges with their ground state (5 atoms, 847 k-points, further k-points of its own for the field's response): 12 s on 16 vCPUs (AMD EPYC).", "Our DFT code, RPA@r²SCAN dielectric matrix at one q-point with its ground state (5 atoms, 9 k-points, 488 empty bands, 150 eV screening cutoff): 7 s on 4 vCPUs (Intel Xeon).", "Our DFT code, DD-RSH-CAM single point (5 atoms, 320 k-points): 13 s on 16 vCPUs (Intel Xeon).", "Our DFT code, r²SCAN single point (5 atoms, 196 k-points): 4 s on 4 vCPUs (AMD EPYC).", "Our DFT code, HSE06 single point (5 atoms, 320 k-points): 12 s on 16 vCPUs (AMD EPYC).", "Our DFT code, r²SCAN single point with band energies (5 atoms, 375 k-points, bands at 4 k-points): 5 s on 4 vCPUs (AMD EPYC).", "Our DFT code, r²SCAN DFPT Γ-point phonons, permittivity and Born charges with their ground state (5 atoms, 847 k-points, further k-points of its own for the field's response): 34 s on 4 vCPUs (Intel Xeon 6975P-C).", "pydefect, finite-size charge corrections, 39 runs: 2 to 3 s each on 4 vCPUs, summing to 96 s.", "Its runs, timed or not, include those on the perfect crystal, and the semilocal search for the defect's structures."]}}